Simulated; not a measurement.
{"formula": "UIrGe", "space_group": "Pnma", "property": "electric field gradients and quadrupole couplings", "method": {"name": "r²SCAN", "program": "dft", "known_error": "These runs use the DFT code's usual PAW data, as the ground state did."}, "notes": ["The gradients are for atoms at rest. Vzz is the tensor's principal value of largest size. A coupling is the size of eQVzz/h, for the isotope's tabulated quadrupole moment Q (Stone, IAEA, INDC(NDS)-0833, 2021).", "Spin–orbit coupling is left out, which can move the gradients at and beside U and Ir. In our tests it moved some heavy elements' by next to nothing, and Bi's in Bi₂Se₃ by over half.", "The gradients are those of the magnetic state, whose order, uneven filling of the orbitals or slight distortion can give a site a gradient or an asymmetry that the structure's symmetry forbids. Where it makes a site's atoms differ, the largest is given. An NQR line leaves out the hyperfine field of that order, which would split it.", "The remaining notes are on the crystal's structure and ground state.", "A partly filled 5f shell has several states in r²SCAN, and a calculation can end in one that is up to 0.1 eV per atom above the lowest, with another gap and another ranking of the magnetic orders. In our tests, r²SCAN's volumes for metals with moments on uranium ran from 4% too small to 7% too large.", "DFT can miss strong correlation in the 5f bands of uranium, so the real states at the Fermi level may be quite different.", "r²SCAN can give a metal moments that are too large, or that the real one lacks, and can choose the wrong order."], "caution": "Some of these results are doubtful; see the notes after them.", "values": {"sites": {"U": {"Vzz_1e21_V_per_m2": null}, "Ir": {"Vzz_1e21_V_per_m2": 21.5, "asymmetry": 0.35, "Vzz_axis": "at 88° to its shortest bond (to Ge)", "isotope": "191Ir", "quadrupole_coupling_size_MHz": 424, "highest_NQR_line_MHz": 216}, "Ge": {"Vzz_1e21_V_per_m2": 6.95, "asymmetry": 0.09, "isotope": "73Ge", "quadrupole_coupling_size_MHz": 32.9, "highest_NQR_line_MHz": 5.48}}}, "structure": {"cell": {"a": 6.959, "b": 4.342, "c": 7.558}, "sites": [["U", "4c", 0.0116, 0.25, 0.2075], ["Ir", "4c", 0.2759, 0.25, 0.9118], ["Ge", "4c", 0.1803, 0.25, 0.584]], "relaxed_in": "r²SCAN", "starting_structure": "a calculated one from the Materials Project"}, "ground_state": {"method": "r²SCAN", "program": "dft", "energy_above_hull_meV_per_atom": 0, "magnetic_order": "antiferromagnetic"}, "notes_on_the_results": {"notes": ["In 10²¹ V/m², Vzz comes out as +7.61 (asymmetry 0.80) at U. That isn't given as a value, since the f shell may be partly filled, and this calculation can't be relied on for which of its orbitals are filled.", "By Löwdin's projections in the DFT code, Ir's d orbitals hold 7.89 electrons, and dxy + dx²−y² − (dxz + dyz)/2 − dz² is +0.01, with z along the axis of Vzz. These counts move charge from anions to cations, so they compare only between sites with like neighbours, and to about 0.03 electron. A positive imbalance makes Vzz more positive, but uneven p orbitals, which aren't counted, often outweigh it.", "The gradient at Ir is less sure than the known error says.", "At Ge, a coarser mesh of k-points may change the gradient by up to a quarter, or by 0.04 × 10²¹ V/m² where it is small.", "The remaining notes are on the crystal's structure and ground state.", "Learned potentials relaxed some other structures of this formula and put them higher, and DFT didn't calculate them, so one may still be lower.", "The ground state's moments on uranium are the spins alone, without the orbital moments that spin–orbit coupling brings. The real moments on uranium, and their order, may be quite different, and in many such metals they vanish.", "In its magnetic order, a distortion shifts atoms by up to 0.01 Å, which is averaged out in the structure that is given."]}, "run_times": {"this_property": ["r²SCAN single point with electric field gradients (24 atoms, 420 k-points, spin-polarised): 13 min on 16 vCPUs (Intel Xeon).", "r²SCAN single point with electric field gradients on a coarser k-mesh as a check (24 atoms, 200 k-points, spin-polarised): 7.0 min on 16 vCPUs (Intel Xeon).", "r²SCAN single point (24 atoms, 200 k-points, spin-polarised): 3.2 min on 16 vCPUs (AMD EPYC).", "Together these used 6.2 vCPU-hours."]}}